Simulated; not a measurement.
{"material": "amorphous SiO₂/largely crystalline HfO₂ with an oxide layer of 75% Nb and 25% Ga", "family": "dipole layers between amorphous silica and largely crystalline hafnia", "design": {"dopant": "Ga", "codopant": "Nb", "share": 75}, "added_cations_1e14_per_cm2": {"Ga": 1.81, "Nb": 5.44}, "method": "Learned potentials made this structure. NEP89 quenched the two films, and PET-MAD relaxed them, and then, with every mass set to 25 u, melted the middle of the stack at 5000 K, held it at 3200 K for 4.5 ps, cooled it to 1400 K in 9 ps and then to 100 K, and relaxed it. r²SCAN at 500 eV (PAW, Γ point, dipole correction) then relaxed it for up to 12 steps, towards 0.12 eV/Å. Atoms tagged 0 stayed where the potentials put them, and those tagged 2 moved as one body. The undoped stacks' and crystalline oxides' values were calculated beforehand in the DFT code, with the same PAW files. A threshold shift is the vacuum step of a blank, which is the same stack with a layer of HfO₂, less this stack's.", "check_against_measurements": "This method missed its check: for six elements, differences between mean shifts were 0.32 V off, where 0.25 was allowed and predicting no change gives 0.44. That supports a large change's direction, and not its size. The other quantities are unchecked. No measured shift was compared for Ga. No measured shift was compared for Nb.", "limits": "There is no silicon channel, gate metal or fixed charge, and the layer was put at the interface by hand. The potentials have no explicit long-range electrostatics. PET-MAD's energies favour large dipoles more than r²SCAN's do, so it probably exaggerates differences between layers. The slab's free faces can set its gap. The melt's height is fixed by an assumed volume for each oxide, which the added thickness mostly repeats.", "note": "This is one small glass. Its step scatters from glass to glass by 0.6 to 1.2 V, depending on the layer, so only the mean of many is a prediction. A state's shares are as the DFT code divides it among the atoms, and another division would give other shares.", "zero_of_the_shifts": "The blank only adds HfO₂ to HfO₂, which should shift nothing, yet its vacuum step lies 0.26 ± 0.05 V from that of the stack with no layer, for an unknown cause. So the zero of these shifts is unsure by about that much, and those from the blank were mostly more negative than the measured ones. This layer's mean shift is negative from the blank and positive from the stack with no layer, so the calculation doesn't show which way it moves a threshold.", "threshold_shift_of_all_cells_V": {"mean": -0.053, "standard_error": 0.064, "cells": 125, "mean_from_the_stack_with_no_layer": 0.201}, "r2SCAN": {"vacuum_step_hafnia_less_silica_eV": -1.238, "slab_gap_eV": 3.355, "highest_filled_state_shares": {"O": 0.94, "Si": 0.0, "Hf": 0.04, "Ga": 0.01, "Nb": 0.01}, "lowest_empty_state_shares": {"O": 0.33, "Si": 0.03, "Hf": 0.0, "Ga": 0.0, "Nb": 0.64}, "threshold_shift_V": 0.272, "largest_force_left_eV_per_angstrom": 0.051, "dopants": {"Ga": {"effective_coordination_number": 4.83, "oxygen_bond_angstrom": 1.936, "share_of_its_oxygens_on_Si": 0.0, "share_of_its_oxygens_on_Hf": 1.0}, "Nb": {"effective_coordination_number": 4.49, "oxygen_bond_angstrom": 1.9, "share_of_its_oxygens_on_Si": 0.41, "share_of_its_oxygens_on_Hf": 0.48}}, "Si_O_Si_bridges": 40, "oxygens_on_one_Si": 16, "O_O_bonds": 0}, "HSE06_on_that_structure": {"vacuum_step_hafnia_less_silica_eV": -1.35, "slab_gap_eV": 4.435}, "structure_from_the_learned_potentials": {"cell_angstrom": [10.5, 10.5, 30.0], "elements": "O Si Si Si O O O Si O O O O O O O Si O O Si Si O O Si O O Si O O Si O Si O Si O Si O O O Si O O O O O Si Si O O O Si O O O O Si O O Si O O O O O Si O Si O Si Si Si O O O O Hf O O O Hf Hf O Hf O Hf Hf O O Hf O O O O Hf O O O O Hf Hf O O O Hf O O Hf O O O O Hf O Hf Hf O O Hf Hf Hf O O O O O O O O O Hf O O Hf Hf Hf Hf O O O O Hf O O O O O Ga O O O O Nb O Ga Nb O Nb O O Nb O O O O O O Nb O Nb O O", "tags": "00010101100101010011101101110001011110000001000010010101011110101100010112121211111222221212111212222222112122211212121121221211112122121122211111111111111111111111111111", "positions_angstrom": [[7.743, 0.365, 5.782], [9.655, 6.299, 8.401], [7.18, 1.645, 6.657], [10.161, 7.074, 11.073], [1.966, 5.513, 5.984], [2.858, 3.738, 10.023], [10.245, 7.582, 7.616], [2.126, 8.747, 10.38], [9.348, 7.553, 12.392], [6.762, 8.245, 5.587], [7.498, 1.3, 8.235], [9.725, 0.769, 10.607], [8.402, 5.485, 7.75], [9.882, 8.676, 15.308], [0.429, 5.288, 8.322], [2.278, 4.147, 15.467], [3.124, 0.401, 7.008], [3.268, 7.054, 7.746], [9.797, 7.595, 16.555], [2.684, 2.877, 11.41], [7.502, 8.374, 14.137], [9.973, 4.476, 6.03], [4.346, 6.862, 11.183], [5.386, 7.955, 11.844], [5.882, 6.712, 7.575], [0.279, 4.176, 11.721], [8.432, 10.455, 12.744], [7.322, 10.243, 10.351], [1.796, 0.036, 7.878], [5.55, 1.588, 6.458], [4.544, 6.226, 8.333], [0.595, 8.304, 10.632], [3.195, 3.532, 8.425], [9.159, 6.741, 9.861], [2.184, 9.6, 13.14], [6.283, 7.41, 17.176], [8.261, 3.318, 14.981], [1.057, 1.199, 8.773], [6.973, 10.341, 8.784], [4.412, 6.795, 5.448], [4.245, 4.676, 7.95], [9.366, 8.758, 5.596], [4.045, 2.17, 8.533], [5.006, 6.169, 9.897], [7.913, 9.271, 6.177], [8.308, 4.665, 6.353], [7.144, 5.593, 5.549], [2.264, 9.379, 8.924], [2.843, 0.322, 13.952], [2.872, 6.86, 6.168], [5.365, 10.351, 8.426], [3.03, 7.445, 10.477], [7.734, 9.245, 7.825], [2.65, 9.675, 11.594], [6.051, 6.814, 5.963], [1.775, 1.55, 11.149], [7.751, 3.126, 6.327], [8.26, 0.703, 11.299], [0.711, 3.804, 15.425], [4.784, 7.161, 14.611], [0.479, 5.749, 11.412], [1.903, 3.441, 7.413], [0.027, 3.26, 10.365], [0.908, 4.65, 6.89], [1.721, 3.779, 12.364], [3.357, 6.672, 13.885], [0.64, 10.018, 6.907], [0.274, 8.526, 6.416], [4.538, 0.976, 7.576], [0.478, 1.696, 10.189], [1.712, 7.989, 5.778], [7.604, 2.139, 11.575], [8.339, 9.716, 19.718], [2.185, 5.812, 22.731], [6.652, 2.724, 16.081], [10.158, 2.316, 22.524], [5.972, 3.983, 20.892], [2.186, 9.312, 22.734], [4.576, 2.373, 20.484], [4.122, 5.864, 20.435], [5.675, 4.456, 16.163], [7.343, 4.048, 19.337], [6.164, 0.638, 20.883], [3.652, 9.311, 24.131], [6.316, 0.568, 23.029], [7.431, 2.319, 22.732], [4.903, 5.817, 22.547], [6.316, 7.566, 23.029], [2.791, 4.23, 16.996], [4.946, 0.565, 24.504], [4.842, 1.456, 15.958], [7.762, 4.068, 24.548], [10.164, 9.018, 20.449], [5.091, 5.456, 18.769], [3.373, 3.952, 20.452], [7.428, 9.317, 22.734], [0.78, 7.345, 17.122], [3.651, 2.31, 24.131], [8.908, 2.316, 24.112], [10.201, 7.566, 24.479], [7.76, 0.569, 24.547], [10.157, 5.815, 22.524], [3.65, 5.811, 24.129], [4.903, 9.316, 22.548], [3.528, 7.871, 20.124], [1.919, 0.569, 19.369], [2.503, 7.56, 24.547], [0.776, 2.228, 19.214], [2.504, 4.061, 24.547], [4.947, 7.562, 24.504], [1.072, 0.561, 23.012], [2.406, 5.928, 19.242], [2.232, 7.795, 18.352], [1.072, 4.061, 23.009], [0.715, 0.342, 20.971], [2.503, 0.561, 24.552], [4.649, 0.704, 17.722], [8.908, 5.815, 24.111], [1.892, 3.991, 18.788], [7.991, 3.456, 17.468], [10.202, 4.063, 24.48], [5.311, 10.226, 13.771], [10.199, 0.566, 24.48], [4.947, 4.065, 24.505], [8.98, 7.31, 20.297], [4.904, 2.318, 22.548], [5.814, 2.238, 18.864], [6.105, 2.401, 14.023], [4.815, 9.312, 20.493], [4.008, 2.357, 12.191], [2.186, 2.31, 22.733], [7.455, 7.723, 18.945], [1.071, 7.562, 23.009], [8.907, 9.315, 24.112], [9.58, 4.361, 16.431], [7.43, 5.816, 22.732], [9.224, 6.202, 15.95], [0.885, 9.362, 18.902], [7.762, 7.566, 24.546], [6.316, 4.067, 23.03], [10.157, 9.316, 22.524], [3.179, 3.015, 14.672], [3.545, 0.491, 20.637], [8.482, 2.02, 19.782], [3.809, 6.015, 12.461], [10.047, 2.816, 20.562], [0.565, 9.704, 13.176], [3.539, 7.14, 17.013], [0.103, 4.58, 18.112], [3.308, 2.001, 18.61], [9.352, 9.003, 13.56], [7.075, 0.898, 17.299], [10.067, 5.821, 20.651], [5.784, 8.506, 13.616], [6.843, 4.871, 12.669], [7.335, 0.7, 19.177], [6.084, 7.669, 20.752], [8.846, 8.262, 17.646], [7.686, 3.43, 13.052], [0.813, 4.27, 20.849], [2.59, 5.59, 14.75], [9.528, 3.927, 12.682], [5.805, 9.73, 18.767], [8.867, 4.339, 20.566], [7.661, 5.814, 18.706], [5.074, 6.102, 16.974], [2.576, 8.091, 13.673], [4.26, 1.668, 13.974], [0.854, 7.444, 20.914], [3.188, 9.874, 18.047]]}, "structure_after_r2SCAN": {"cell_angstrom": [10.5, 10.5, 30.0], "elements": "O Si Si Si O O O Si O O O O O O O Si O O Si Si O O Si O O Si O O Si O Si O Si O Si O O O Si O O O O O Si Si O O O Si O O O O Si O O Si O O O O O Si O Si O Si Si Si O O O O Hf O O O Hf Hf O Hf O Hf Hf O O Hf O O O O Hf O O O O Hf Hf O O O Hf O O Hf O O O O Hf O Hf Hf O O Hf Hf Hf O O O O O O O O O Hf O O Hf Hf Hf Hf O O O O Hf O O O O O Ga O O O O Nb O Ga Nb O Nb O O Nb O O O O O O Nb O Nb O O", "tags": "00010101100101010011101101110001011110000001000010010101011110101100010112121211111222221212111212222222112122211212121121221211112122121122211111111111111111111111111111", "positions_angstrom": [[7.743, 0.365, 5.782], [9.655, 6.299, 8.401], [7.18, 1.645, 6.657], [10.087, 7.11, 11.071], [1.966, 5.513, 5.984], [2.846, 3.744, 10.018], [10.245, 7.582, 7.616], [2.058, 8.749, 10.378], [9.274, 7.584, 12.387], [6.762, 8.245, 5.587], [7.498, 1.3, 8.235], [9.684, 0.812, 10.599], [8.402, 5.485, 7.75], [9.604, 8.867, 15.373], [0.429, 5.288, 8.322], [2.103, 4.216, 15.493], [3.124, 0.401, 7.008], [3.268, 7.054, 7.746], [9.578, 7.759, 16.603], [2.624, 2.915, 11.417], [7.364, 8.402, 14.033], [9.973, 4.476, 6.03], [4.259, 6.879, 11.198], [5.223, 8.028, 11.881], [5.882, 6.712, 7.575], [0.195, 4.2, 11.692], [8.42, 10.537, 12.762], [7.314, 10.254, 10.354], [1.796, 0.036, 7.878], [5.55, 1.588, 6.458], [4.544, 6.226, 8.333], [0.514, 8.34, 10.604], [3.195, 3.532, 8.425], [9.112, 6.752, 9.84], [2.133, 9.611, 13.138], [6.081, 7.584, 17.211], [8.103, 3.478, 15.005], [1.057, 1.199, 8.773], [6.973, 10.341, 8.784], [4.412, 6.795, 5.448], [4.245, 4.676, 7.95], [9.366, 8.758, 5.596], [4.045, 2.17, 8.533], [4.962, 6.227, 9.909], [7.913, 9.271, 6.177], [8.308, 4.665, 6.353], [7.144, 5.593, 5.549], [2.264, 9.379, 8.924], [2.738, 0.371, 13.939], [2.872, 6.86, 6.168], [5.365, 10.351, 8.426], [2.914, 7.416, 10.509], [7.734, 9.245, 7.825], [2.572, 9.69, 11.585], [6.051, 6.814, 5.963], [1.728, 1.581, 11.152], [7.751, 3.126, 6.327], [8.222, 0.749, 11.296], [0.524, 3.918, 15.453], [4.722, 7.102, 14.671], [0.4, 5.778, 11.4], [1.903, 3.441, 7.413], [-0.01, 3.286, 10.324], [0.908, 4.65, 6.89], [1.634, 3.811, 12.343], [3.308, 6.66, 13.892], [0.64, 10.018, 6.907], [0.274, 8.526, 6.416], [4.538, 0.976, 7.576], [0.447, 1.722, 10.173], [1.712, 7.989, 5.778], [7.521, 2.16, 11.582], [8.106, 9.85, 19.799], [1.931, 5.979, 22.809], [6.499, 2.87, 16.114], [9.904, 2.484, 22.603], [5.758, 4.14, 20.955], [1.932, 9.479, 22.812], [4.343, 2.567, 20.559], [3.898, 6.079, 20.475], [5.491, 4.573, 16.241], [7.125, 4.188, 19.384], [5.934, 0.798, 20.961], [3.398, 9.478, 24.21], [6.062, 0.735, 23.108], [7.178, 2.486, 22.81], [4.65, 5.984, 22.625], [6.062, 7.733, 23.108], [2.597, 4.344, 17.026], [4.693, 0.732, 24.582], [4.67, 1.595, 16.009], [7.508, 4.235, 24.626], [9.939, 9.179, 20.528], [4.851, 5.669, 18.804], [3.162, 4.155, 20.505], [7.175, 9.485, 22.813], [0.585, 7.558, 17.124], [3.398, 2.478, 24.21], [8.655, 2.483, 24.19], [9.947, 7.734, 24.557], [7.506, 0.736, 24.625], [9.903, 5.982, 22.602], [3.397, 5.978, 24.207], [4.65, 9.484, 22.626], [3.274, 8.081, 20.163], [1.684, 0.736, 19.425], [2.25, 7.728, 24.626], [0.563, 2.409, 19.282], [2.25, 4.228, 24.625], [4.693, 7.73, 24.583], [0.818, 0.728, 23.09], [2.187, 6.117, 19.261], [2.038, 7.987, 18.357], [0.818, 4.228, 23.088], [0.488, 0.511, 21.034], [2.249, 0.728, 24.63], [4.43, 0.89, 17.79], [8.655, 5.982, 24.19], [1.701, 4.166, 18.83], [7.821, 3.6, 17.513], [9.948, 4.23, 24.558], [5.199, 10.28, 13.875], [9.945, 0.733, 24.558], [4.693, 4.232, 24.584], [8.744, 7.452, 20.359], [4.651, 2.485, 22.627], [5.599, 2.404, 18.951], [5.979, 2.475, 14.057], [4.58, 9.488, 20.574], [3.928, 2.422, 12.245], [1.932, 2.477, 22.812], [7.234, 7.854, 19.01], [0.817, 7.729, 23.088], [8.654, 9.483, 24.19], [9.405, 4.511, 16.473], [7.177, 5.984, 22.811], [9.038, 6.356, 15.991], [0.672, 9.511, 18.987], [7.508, 7.733, 24.624], [6.062, 4.234, 23.108], [9.903, 9.483, 22.603], [2.988, 3.063, 14.709], [3.314, 0.662, 20.692], [8.28, 2.148, 19.853], [3.758, 5.994, 12.47], [9.833, 2.984, 20.626], [0.518, 9.621, 13.23], [3.346, 7.298, 17.021], [-0.075, 4.76, 18.14], [3.089, 2.182, 18.687], [9.25, 9.042, 13.563], [6.86, 1.065, 17.383], [9.843, 5.976, 20.724], [5.623, 8.548, 13.661], [6.747, 4.894, 12.626], [7.11, 0.845, 19.256], [5.811, 7.813, 20.811], [8.634, 8.39, 17.723], [7.588, 3.472, 13.052], [0.593, 4.439, 20.926], [2.451, 5.638, 14.742], [9.434, 3.934, 12.641], [5.558, 9.91, 18.841], [8.642, 4.491, 20.608], [7.422, 5.95, 18.743], [4.889, 6.268, 16.982], [2.635, 8.136, 13.674], [4.131, 1.738, 14.034], [0.607, 7.606, 21.0], [2.958, 10.063, 18.07]]}, "run_times": ["melt and quench of 2 cells with the learned potential PET-MAD, 64 runs (170 atoms): 2,083 to 6,668 s each on 4 vCPUs (AMD EPYC, Intel Xeon).", "r²SCAN relaxation, 128 runs (170 atoms): 102 to 1,479 s each on 16 vCPUs (AMD EPYC, Intel Xeon).", "HSE06 single point, 4 runs (170 atoms): 487 to 857 s each on 16 vCPUs (AMD EPYC, Intel Xeon)."]}